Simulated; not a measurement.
{"formula": "Y6Ge3SeS2", "space_group": "C2/m", "property": "band gap", "method": {"name": "HSE06, without phonons or spin–orbit coupling", "program": "dft", "known_error": "In our tests HSE06 closed several narrow gaps, of up to 0.3 eV, and an optical one of 0.75 eV. A zero can also be false where the real crystal has a lower symmetry."}, "notes": ["The calculation keeps the crystal's symmetry, so it could miss a gap that needs orbitals or charges to order, or atoms to pair."], "structure": {"cell": {"a": 17.829, "b": 4.079, "c": 8.185, "beta": 103.49}, "sites": [["Y", "4i", 0.1659, 0, 0.0858], ["Y", "4i", 0.1703, 0, 0.5819], ["Y", "4i", 0.5005, 0, 0.2414], ["Ge", "2a", 0, 0, 0], ["Ge", "4i", 0.334, 0, 0.6677], ["Se", "2c", 0, 0, 0.5], ["S", "4i", 0.3327, 0, 0.1659]], "relaxed_in": "r²SCAN", "starting_structure": "a calculated one from the Alexandria database"}, "values": {"band_gap_eV": 0.0}, "ground_state": {"method": "r²SCAN", "program": "dft", "energy_above_hull_meV_per_atom": 34, "band_gap_eV": 0.0, "magnetic_order": "none"}, "run_times": {"this_property": ["HSE06 single point with band energies (12 atoms, 80 k-points, bands at 7 k-points): 40 s on 16 vCPUs (AMD EPYC)."]}}